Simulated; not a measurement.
{"molecule": "TeCl(NMe2)", "what": "The cross section and rate for the ionisation of chloro(dimethylamido)tellurium by electrons, with its polarisability, in the gas", "formula": "C2H6ClNTe", "ligands": {"NMe2": "dimethylamido"}, "about": "Each species is calculated as one molecule in vacuum, in its lowest form found. Molecules are chosen to fill series, and some have never been made.", "series": ["The ions of MCl(NMe2), in the gas", "The ions of Te(NMe2)X, in the gas", "The ions of TeClX, in the gas", "The ions of TeCl₂₋ₙ(NMe2)ₙ, in the gas"], "method": {"structure": "The lowest form found of the neutral, a singlet, from starts that the learned potential OrbMol-v2 proposed. It was relaxed in ωB97X-D3(BJ), in PySCF.", "cross_section": "The binary-encounter-Bethe (BEB) model of Kim and Rudd (Phys. Rev. A 50, 3954), a formula with no fitted constant, on the binding and kinetic energies of Hartree–Fock orbitals from PySCF 2.15.1. Those are in def2-TZVP. The level with the largest share (93%) of the orbital that ωB97X-D3(BJ)'s ion lacks is moved to ωB97M-V's vertical ionisation energy, as is any that lies above that, and the others keep Hartree–Fock's energies, which are often too deep. The rates depend strongly on those levels, so they're rougher than the peak. It's the total over all the ions that a collision gives, but leaves out excitation followed by autoionisation. Orbitals of like energies are listed together. Atoms beyond Ne have that basis uncontracted, and SBKJC core potentials, after Huo and Kim (Chem. Phys. Lett. 319, 576). Ionisation from those cores is left out.", "on_G₀W₀'s_levels": "The same sum, on ωB97X-D3(BJ)'s orbitals in that basis, with their binding energies from PySCF's G₀W₀ (density-fitted, by analytic continuation), and with no level moved. Each estimates a band of the photoelectron spectrum, without spin–orbit coupling, though beyond about 20 eV a real band often breaks up into satellites. Levels that DFT puts deeper than 40 eV only keep DFT's energies, and are marked so. A level's make-up is Löwdin's, in the free atoms' orbitals.", "dipole_and_polarisability": "ωB97M-V without its VV10 term, in PySCF, with all electrons in x2c-TZVPPall and diffuse functions. The polarisability is the electronic part alone, from the dipole in small static fields."}, "checks_against_measurements": ["On 13 measured peak cross sections of main-group molecules (etchants, CO2 and halides of Si, Ga, Ge and Sn), BEB on Hartree–Fock's levels is off by a mean of 1.54 Å² (20.6%), and it misses the limits that were set beforehand (20% in values, 50% in their differences, and 85% of those with the right sign). Its mean signed error is -9.8%, and its largest is 3.71 Å². Its differences between related molecules are 38% off, and 10 of the 11 that are clearly not zero have the right sign. On those 13, BEB on G₀W₀'s levels is off by 22.7%, and misses the limits too. On 7 more (alcohols, oxides of nitrogen and C2H2), which are too few to judge, the two are off by 12.5% and 20.6%, or 16.1% and 19.5% with a rough value for SiMe4.", "The rates, and the cross sections away from the peak, aren't checked.", "On 240 measured photoelectron bands up to 20 eV, of 50 small closed-shell molecules with no metal (matched in order), G₀W₀ is off by a mean of 0.24 eV (1.6%) and at most 1.0 eV, which passes the limit of 3% that was set beforehand. On 58 measured first bands of closed shells, many with heavy atoms, G₀W₀ is off by a mean of 0.15 eV (1.3%) and at most 0.5 eV, which passes the limit of 3% that was set beforehand. Radicals' aren't checked.", "On 16 measured polarisabilities (of hydrides, halides, three metallocenes and OsO4), ωB97M-V is off by a mean of 0.31 Å³ (3.6%), which passes the limit of 6% that was set beforehand, as do its trends. It had no case like this one, so this counts as unchecked."], "vertical_ionisation_energy_eV": {"ωB97M-V": 8.34, "PBE0-D3(BJ)": 8.19, "r²SCAN-D4": 8.07, "B2GP-PLYP-D3(BJ)": 8.23, "CCSD(T)": 8.31}, "Hartree–Fock_orbitals_[binding_eV,kinetic_eV,electrons]": [[8.5, 15.6, 2, "moved to the ionisation energy"], [10.4, 40.2, 2], [11.7, 26.0, 2], [12.8, 21.4, 4], [14.0, 28.1, 2], [14.4, 33.7, 2], [15.2, 27.6, 2], [16.9, 34.0, 2], [17.2, 25.6, 4], [20.8, 25.7, 2], [24.1, 30.3, 2], [26.3, 37.1, 2], [29.2, 14.2, 2], [33.2, 45.2, 2], [306.4, 435.9, 4], [424.0, 602.0, 2]], "BEB_cross_section_Å²": {"10 eV": 0.513, "12 eV": 1.28, "15 eV": 3.05, "20 eV": 6.49, "30 eV": 11.3, "50 eV": 14.9, "70 eV": 15.5, "100 eV": 14.8, "200 eV": 11.4, "500 eV": 6.53, "1000 eV": 3.92}, "its_peak": {"eV": 68, "Å²": 15.5}, "BEB_rate_coefficient_for_Maxwellian_electrons_m³_per_s": {"kT = 2 eV": {"value": 7e-16, "with_the_methods'_highest_and_lowest_ionisation_energies": [7e-16, 8e-16]}, "kT = 3 eV": {"value": 4.5e-15, "with_the_methods'_highest_and_lowest_ionisation_energies": [4.5e-15, 4.9e-15]}, "kT = 5 eV": {"value": 2.5e-14, "with_the_methods'_highest_and_lowest_ionisation_energies": [2.5e-14, 2.6e-14]}, "kT = 10 eV": {"value": 1.2e-13, "with_the_methods'_highest_and_lowest_ionisation_energies": [1.2e-13, 1.2e-13]}}, "on_G₀W₀'s_levels": {"G₀W₀_levels_[binding_eV,kinetic_eV,electrons,make-up]": [[8.2, 16.5, 2, "83% Te 5p"], [9.4, 41.2, 2, "64% N 2p"], [11.1, 26.8, 2, "67% Cl 3p"], [11.7, 21.1, 2, "85% Cl 3p"], [12.1, 22.5, 2, "48% Cl 3p, 27% Te 5p"], [13.2, 27.4, 2, "32% Cl 3p"], [13.6, 33.9, 2, "54% C 2p, 33% H 1s"], [14.3, 28.1, 2, "59% C 2p, 37% H 1s"], [15.7, 35.0, 2, "46% C 2p, 30% N 2p"], [16.0, 26.1, 4, "44% C 2p, 21% H 1s"], [19.0, 30.1, 2, "28% Te 5s, 20% H 1s"], [21.4, 27.0, 2, "27% Te 5s"], [23.3, 38.3, 2, "47% C 2s, 31% H 1s"], [24.7, 14.5, 2, "81% Cl 3s"], [28.2, 45.3, 2, "46% N 2s, 22% C 2s"], [280.4, 435.5, 4, "99% C 1s", "DFT's"], [392.9, 601.5, 2, "100% N 1s", "DFT's"]], "BEB_cross_section_Å²": {"10 eV": 0.619, "12 eV": 1.59, "15 eV": 3.83, "20 eV": 7.79, "30 eV": 13.1, "50 eV": 16.9, "70 eV": 17.3, "100 eV": 16.4, "200 eV": 12.6, "500 eV": 7.15, "1000 eV": 4.28}, "its_peak": {"eV": 66, "Å²": 17.4}, "BEB_rate_coefficient_for_Maxwellian_electrons_m³_per_s": {"kT = 2 eV": 8.6e-16, "kT = 3 eV": 5.5e-15, "kT = 5 eV": 3e-14, "kT = 10 eV": 1.4e-13}, "agreement": "Its first level, at 8.25 eV, is 1% below ωB97M-V's vertical ionisation energy without its spin–orbit shift. Its peak is 12% above that on Hartree–Fock's levels, and its rate at kT = 3 eV is 23% above theirs."}, "in_ωB97M-V": {"dipole_moment_D": 2.35, "mean_polarisability_Å³": 13.3}, "atoms_in_ωB97X-D3(BJ)_Å": "Te 0.000 0.000 0.000; Cl -0.357 2.256 -0.591; C 0.655 -0.636 -2.788; N -0.327 -0.857 -1.733; C -1.697 -0.865 -2.232; H 1.663 -0.700 -2.378; H 0.531 0.346 -3.264; H 0.538 -1.408 -3.555; H -1.793 -1.633 -3.005; H -1.979 0.103 -2.668; H -2.387 -1.096 -1.421", "run_times": ["ωB97X-D3(BJ) relaxations of a neutral species, with its vibrations, and its single points in four functionals and with spin–orbit coupling, and its ions at that structure, its Hartree–Fock orbitals and its dipole in small fields, in PySCF (11 atoms): 727 s on 8 vCPUs (AMD EPYC).", "ωB97X-D3(BJ) single points of a neutral and its cation, with the neutral's Hartree–Fock orbitals and G0W0 levels, in PySCF (11 atoms): 92 s on 4 vCPUs (AMD EPYC)."]}